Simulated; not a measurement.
{"formula": "Ca3Pt4Al7", "space_group": "C2/m", "property": "relaxed structure and formation energy", "method": {"name": "r²SCAN", "program": "our DFT code", "known_error": "On alloys and other crystals with few anions or none in our tests, it missed measured formation enthalpies by 0.05 eV per atom and volumes by 1.5% on average. Its competing phases and elements may have used any of our builds. Put on one zero, their energies agreed within 0.13 meV per atom in nine of ten, but about one magnetic run in fifty ended in another state."}, "notes": ["A learned potential took the relaxation's first steps, and DFT finished it. No distortion of lower symmetry was looked for, except any that an order of spins or orbitals brings, so the crystal may be unstable against one.", "The values with spin–orbit coupling rest on a further run, with no atom moved. All the others leave it out. In our tests on six compounds, our DFT code and VASP differed by 0.01 eV per atom on average in the coupling's effect on the formation energy.", "The hull is built from a list of measured and predicted phases of these elements, in the same method. Most of those were relaxed by a learned potential and then loosely by DFT, which in a few left the potential's cell as it was.", "In our tests the cohesive energies of 22 transition metals missed by 0.4 eV per atom on average, and a compound carries its elements' errors in proportion.", "The states at the Fermi level are averaged over about 0.1 eV.", "A label such as Ca1 counts that element's sites, in the structure's order.", "The formation energy is relative to fcc Ca, fcc Pt and fcc Al.", "Our list of phases has no other structure of this formula, so none was compared."], "values": {"formation_energy_eV_per_atom": -0.929, "energy_above_hull_meV_per_atom": 48, "cohesive_energy_eV_per_atom": 4.79, "band_gap_eV": 0.0, "states_at_fermi_level_per_eV_per_atom": 0.36, "unenhanced_sommerfeld_coefficient_mJ_per_K2_per_mol_of_atoms": 0.84, "density_g_per_cm3": 7.0, "volume_Å3_per_atom": 18.46, "magnetic_order": "none", "formation_energy_with_spin_orbit_eV_per_atom": -0.916, "band_gap_with_spin_orbit_eV": 0.0, "states_at_fermi_level_with_spin_orbit_per_eV_per_atom": 0.35, "dimensions_of_bonding": 3, "is_polar": false, "nearest_neighbours_Å": {"Pt–Al": 2.51, "Ca–Pt": 2.95}, "neighbours": {"Ca1": "6 Pt (2 at 2.95 and 4 at 3.25 Å) and 10 Al (2 at 3.30, 4 at 3.46 and 4 at 3.49 Å)", "Ca2": "4 Pt (2 at 3.04 and 2 at 3.07 Å) and 10 Al at 3.07 to 3.30 Å", "Pt1": "6 Al (2 at 2.60, 1 at 2.61 and 3 at 2.63 Å) and 3 Ca (1 at 2.95 and 2 at 3.07 Å)", "Pt2": "5 Al at 2.51 to 2.66 Å and 4 Ca (2 at 3.04 and 2 at 3.25 Å)", "Al1": "2 Pt at 2.61 Å (180° apart), 6 Al (2 at 2.88 and 4 at 2.89 Å) and 4 Ca at 3.30 Å [cuboctahedron]", "Al2": "3 Pt (2 at 2.53 and 1 at 2.61 Å), 5 Al (1 at 2.88, 2 at 2.91 and 2 at 3.24 Å) and 4 Ca (1 at 3.12, 2 at 3.15 and 1 at 3.30 Å)", "Al3": "4 Pt (2 at 2.60, 1 at 2.63 and 1 at 2.66 Å), 1 Al at 2.77 Å and 5 Ca (2 at 3.07, 1 at 3.15 and 2 at 3.46 Å) [2 more Al at 3.19 Å]", "Al4": "3 Pt (1 at 2.51 and 2 at 2.63 Å), 5 Al (1 at 2.77, 2 at 2.89 and 2 at 2.91 Å) and 4 Ca (1 at 3.09, 1 at 3.26 and 2 at 3.49 Å)"}, "shortest_distances_of_other_pairs_Å": {"Ca–Ca": 3.93, "Pt–Pt": 3.99}, "lowest_mixture_of_other_formulas": [{"formula": "CaPtAl2", "space_group": "Cmcm", "share_of_atoms": 0.571, "formation_energy_eV_per_atom": -0.933, "structure_is_by_analogy": true}, {"formula": "CaPt3Al5", "space_group": "Pnma", "share_of_atoms": 0.321, "formation_energy_eV_per_atom": -1.036, "structure_is_by_analogy": true}, {"formula": "CaPtAl", "space_group": "Pnma", "share_of_atoms": 0.107, "formation_energy_eV_per_atom": -1.034, "structure_is_from": "the Materials Project"}], "energy_above_that_mixture_meV_per_atom": 48}, "structure": {"cell": {"a": 15.522, "b": 4.278, "c": 9.389, "beta": 124}, "sites": [["Ca", "2a", 0, 0, 0], ["Ca", "4i", 0.3053, 0, 0.3003], ["Pt", "4i", 0.1151, 0, 0.8347], ["Pt", "4i", 0.3386, 0, 0.7141], ["Al", "2c", 0, 0, 0.5], ["Al", "4i", 0.1558, 0, 0.4236], ["Al", "4i", 0.3171, 0, 0.9758], ["Al", "4i", 0.497, 0, 0.704]], "relaxed_in": "r²SCAN", "before_relaxation": {"source": "a calculated one from the Alexandria database", "space_group": "C2/m", "cell": {"a": 15.583, "b": 4.316, "c": 9.44, "beta": 124.21}, "sites": [["Ca", "2a", 0, 0, 0], ["Ca", "4i", 0.3054, 0, 0.3007], ["Pt", "4i", 0.115, 0, 0.8351], ["Pt", "4i", 0.3394, 0, 0.7156], ["Al", "2c", 0, 0, 0.5], ["Al", "4i", 0.1562, 0, 0.4235], ["Al", "4i", 0.3169, 0, 0.975], ["Al", "4i", 0.497, 0, 0.7026]]}}, "notes_on_the_results": {"notes": ["The relaxed crystal is itself among the listed phases, one from Alexandria.", "No lower state came from starting with parallel or opposed spins."]}, "run_times": {"relaxation_and_ground_state": ["The learned potential PET-MAD, first guess at the structure, which DFT may not use (14 atoms): 12 s on 4 vCPUs (AMD EPYC).", "Our DFT code, r²SCAN single point, 4 runs (14 atoms): from 12 s (135 k-points, light settings) to 15 s (40 k-points, spin-polarised) on 4 vCPUs (AMD EPYC), summing to 51 s.", "Our DFT code, r²SCAN single point, 8 runs: from 9 s (14 atoms, 135 k-points, spin-polarised, light settings) to 19 s (28 atoms, 72 k-points, spin-polarised, light settings) on 16 vCPUs (AMD EPYC), summing to 1.9 min.", "Our DFT code, r²SCAN relaxation (14 atoms, 144 k-points, 5 steps): 16 s on 16 vCPUs (AMD EPYC).", "Our DFT code, r²SCAN single point with band energies (14 atoms, 189 k-points, bands at 270 k-points): 22 s on 16 vCPUs (AMD EPYC).", "Our DFT code, r²SCAN single point with density of states (14 atoms, 81 k-points, 648-point k-mesh for the density of states): 11 s on 16 vCPUs (AMD EPYC).", "Our DFT code, r²SCAN+SOC single point with density of states (14 atoms, 81 k-points, 648-point k-mesh for the density of states): 47 s on 16 vCPUs (AMD EPYC).", "Together these used 60 vCPU-minutes."]}}